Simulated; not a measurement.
{"formula": "Li2MoO3(TeO3)", "space_group": "P2_1/c", "property": "an insulator's optical gap, which is its quasiparticle gap less the exciton's binding", "method": {"name": "G₀W₀ with the Bethe–Salpeter equation, starting from the crystal as relaxed in r²SCAN", "program": "dft", "as_run": ["Optical gap by G₀W₀ and the Bethe–Salpeter equation, in the DFT code, from r²SCAN's states on its structure from r²SCAN. Spin–orbit coupling, phonons and the ions' screening are left out."], "by_quantity": ["optical gap: G₀W₀ and the Bethe–Salpeter equation, for the lowest exciton, which may be dark or indirect; estimated for the indirect exciton, with the direct one at 3.99 eV"], "in_general": "The lowest singlet exciton's binding energy is taken off G₀W₀'s gap from r²SCAN, which copper can make 1 eV too low. Spin–orbit coupling, phonons and the ions' screening are left out. The result missed 45 measured optical gaps above 3 eV by 0.4 eV on average, against HSE06's 0.8. It was 0.3 eV too high in d⁰ and f⁰ oxides under 5 eV, probably partly because our basis is incomplete, and averaged 0.3 too low above 5 eV. The DFT code calculates the quasiparticle levels and solves the equation. Our own scripts extrapolate both in k-points and basis, subtract the binding from the gap, and use the Wannier–Mott formula for an exciton that is too wide.", "caveats": ["No parameter was fitted to measurement, but r²SCAN is G₀W₀'s usual start here because it came nearest to measured gaps in tests, which may have included this crystal."]}, "notes": ["Optical gap by G₀W₀ and the Bethe–Salpeter equation, in the DFT code, from r²SCAN's states on its structure from r²SCAN. Spin–orbit coupling, phonons and the ions' screening are left out."], "structure": {"cell": {"a": 5.378, "b": 13.071, "c": 8.437, "beta": 124.49}, "sites": [["Li", "4e", 0.0335, 0.0685, 0.2348], ["Li", "4e", 0.2606, 0.1458, 0.0169], ["Mo", "4e", 0.4736, 0.0892, 0.7545], ["Te", "4e", 0.1845, 0.7081, 0.9351], ["O", "4e", 0.1661, 0.055, 0.7675], ["O", "4e", 0.1943, 0.691, 0.71], ["O", "4e", 0.2179, 0.2495, 0.6908], ["O", "4e", 0.3025, 0.0209, 0.1627], ["O", "4e", 0.3107, 0.091, 0.5078], ["O", "4e", 0.3329, 0.6553, 0.4652]], "relaxed_in": "r²SCAN", "starting_structure": "a measured one from the Crystallography Open Database"}, "values": {"optical_gap_by_G₀W₀_and_the_Bethe–Salpeter_equation_in_eV": "3.9 (estimated for the indirect exciton, with the direct one at 3.99 eV)", "energy_of_the_lowest_direct_exciton_by_G₀W₀_and_the_Bethe–Salpeter_equation_in_eV": 3.99, "excess_of_the_least_direct_gap_over_the_band_gap_by_G₀W₀_before_the_exciton_in_eV": 0.1, "binding_energy_of_the_exciton_that_the_optical_gap_counts_in_eV": 1.31, "band_gap_by_G₀W₀_before_the_exciton_in_eV": 5.21, "is_found_to_have_a_dark_or_weak_lowest_exciton_with_no_bright_line_within_0.4_eV_(counted_as_no_if_its_brightness_isn't_calculated)": true}, "notes_on_the_results": {"notes": ["Band gap by G₀W₀: 5.21 eV, indirect, from Γ to the zone-boundary point k = (0, 0, 0.5). The least direct gap is 5.30 eV, at Γ. Here k is in the reciprocal axes of the conventional cell.", "On r²SCAN's bands, all moved by one shift, the equation binds the lowest singlet exciton by 1.34 eV below the least direct gap, with an electronic permittivity of 3.63 in the random-phase approximation, after numerical corrections to the 1.29 and 1.29 eV that meshes of 24 and 40 k-points give. On G₀W₀'s own levels, by a run on a coarse mesh, that becomes 1.31 eV.", "The lowest singlet is dark, with an oscillator strength of only about 0.0008 per nm³. It sets the optical gap all the same, since it can still absorb a little, by itself or with a phonon. The first bright line lies about 493 meV above it.", "Optical gap: 3.90 eV, with a numerical error of about 0.07 eV. That is an estimate of the indirect exciton's energy. Only the direct exciton is calculated, which lies at 3.99 eV, and the indirect one is taken to be bound as strongly. A compact exciton gains less from an indirect gap, so the real edge may lie somewhat higher. Light makes an indirect exciton only with a phonon, so absorption begins weakly.", "Spin–orbit coupling narrows r²SCAN's gap by 0.02 eV, which isn't included."], "on_the_method": {"caveats": ["Optical gap: 3.90 eV, with a numerical error of about 0.07 eV. That is an estimate of the indirect exciton's energy."], "uncertainty_of_the_calculation": {"optical gap": "0.07 eV"}}}, "run_times": {"this_calculation": ["G₀W₀@r²SCAN quasiparticle energies with their ground state, 3 runs (40 atoms): from 90 s (8 k-points, 1,254 bands, 100 eV screening cutoff) to 3.5 min (12 k-points, 1,254 bands, 100 eV screening cutoff) on 16 vCPUs (Intel Xeon), summing to 7.6 min.", "G₀W₀@r²SCAN quasiparticle energies with their ground state, 2 runs (40 atoms, 2 k-points): 46 s (1,254 bands, 100 eV screening cutoff) and 99 s (1,338 bands, 105 eV screening cutoff) on 4 vCPUs (Intel Xeon).", "G₀W₀@r²SCAN quasiparticle energies with their ground state (40 atoms, 2 k-points, 4,798 bands, 260 eV screening cutoff): 1.7 min on 60 vCPUs (Intel Xeon).", "r²SCAN single point with band energies, 3 runs (40 atoms): from 16 s (20 k-points, bands at 6 k-points) to 45 s (80 k-points, bands at 13 k-points) on 16 vCPUs (Intel Xeon), summing to 99 s.", "r²SCAN single point with band energies (40 atoms, 20 k-points, bands at 1 k-point): 24 s on 4 vCPUs (Intel Xeon).", "r²SCAN DFPT permittivity and Born charges with their ground state (40 atoms, 24 k-points, 192-point k-mesh for the field's response in a reduced basis): 5.4 min on 16 vCPUs (AMD EPYC).", "BSE@r²SCAN singlet and triplet excitons with their ground state and RPA screening, 4 runs (40 atoms, 33 valence and 12 conduction bands, 393 empty bands in the screening, 50 eV screening cutoff): from 91 s (12 k-points) to 21 min (40 k-points) on 16 vCPUs, summing to 29 min.", "BSE@r²SCAN singlet and triplet excitons with their ground state and RPA screening (40 atoms, 12 k-points, 56 valence and 47 conduction bands, 1,281 empty bands in the screening, 110 eV screening cutoff): 8.8 min on 32 vCPUs (AMD EPYC).", "BSE@G₀W₀@r²SCAN singlet exciton with its quasiparticle energies and ground state (40 atoms, 24 k-points, 33 valence and 12 conduction bands, 1,110 empty bands in the screening, 100 eV screening cutoff): 81 min on 16 vCPUs (AMD EPYC).", "r²SCAN+SOC single point with band energies (40 atoms, 20 k-points, with a search for the band edges over many further k-points): 30 s on 16 vCPUs (AMD EPYC).", "Together these used 40 vCPU-hours."]}}